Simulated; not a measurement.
{"formula": "Sr2Co2O5", "space_group": "Cc", "property": "the elastic constants, and the bulk, shear and Young's moduli, in HSE06", "method": {"name": "small strains in HSE06, starting from the crystal as relaxed in HSE06", "program": "dft", "run_in": "HSE06", "as_run": ["The DFT code strained the relaxed crystal in HSE06. Its stresses aren't corrected for its coarse k-mesh, since we make no such correction for a magnetic insulator."], "in_general": "The crystal is relaxed in HSE06, with D3 dispersion if its ground state is in HSE06+D3 or has layers, chains or molecules, and strained slightly along each independent direction, in its magnetic order. Each cell's atoms are relaxed on a coarse k-mesh, and r²SCAN's change of stress on a fine one corrects for that, except in magnetic, correlated or nearly gapless insulators. The moduli are Hill's means at 0 K. The DFT code relaxes the crystal and each strained cell's atoms, and gives the stresses. Our own scripts combine them and fit the constants."}, "notes": ["The DFT code strained the relaxed crystal in HSE06. Its stresses aren't corrected for its coarse k-mesh, since we make no such correction for a magnetic insulator."], "structure": {"cell": {"a": 16.574, "b": 5.606, "c": 5.464, "beta": 109.05}, "sites": [["Sr", "4a", 0, 0.2363, 0], ["Sr", "4a", 0.2221, 0.2619, 0.221], ["Co", "4a", 0.1161, 0.2512, 0.6193], ["Co", "4a", 0.3602, 0.1879, 0.8274], ["O", "4a", 0.1048, 0.4815, 0.3704], ["O", "4a", 0.1181, 0.0145, 0.8545], ["O", "4a", 0.2506, 0.2927, 0.7639], ["O", "4a", 0.3601, 0.1144, 0.4868], ["O", "4a", 0.466, 0.2987, 0.9843]], "relaxed_in": "HSE06", "starting_structure": "a measured one from the Crystallography Open Database"}, "values": {"bulk_modulus_in_HSE06_in_GPa": 104, "shear_modulus_in_HSE06_in_GPa": 52, "Young's_modulus_in_HSE06_in_GPa": 133}, "notes_on_the_results": {"notes": ["Elastic constants in GPa (atoms relaxed under strains of about 1%, x along a and y in the plane of a and b): C₁₁ = 152, C₁₂ = 82.1, C₁₃ = 67.2, C₂₂ = 170, C₂₃ = 63.3, C₃₃ = 194, C₄₄ = 52.9, C₅₅ = 52.0, C₆₆ = 62.2, C₁₅ = −19.5, C₂₅ = 6.0, C₃₅ = −2.2, C₄₆ = 4.1.", "A polycrystal, by Hill's mean: bulk modulus 104 GPa, shear modulus 51.7 GPa, Young's modulus 133 GPa, Poisson's ratio 0.29."]}, "run_times": {"this_calculation": ["HSE06 relaxation in a fixed cell for the elastic constants, 9 runs (18 atoms, 32 k-points, spin-polarised): from 1.8 min to 3.8 min (both of those: 6 steps) on 16 vCPUs, summing to 26 min."]}}